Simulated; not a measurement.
{"formula": "Ti6PtBi2", "space_group": "P-62m", "property": "Bader charges", "method": {"name": "r²SCAN, with Bader's analysis of the density", "program": "our DFT code", "known_error": "In our tests on over 100 crystals, our DFT code's and VASP's mean charges of an element differed by 0.01 e in the median, and by about 0.3 e at most, in perchlorates, where our DFT code's match a calculation with all the electrons."}, "notes": ["Sites are numbered by element in the order of the structure's list, and are given only where an element's atoms differ by 0.05 e or more.", "A Bader charge is not an oxidation state: in a salt it's usually smaller, and in an alloy it also counts how the atoms share the space.", "Our own script averages the atoms' charges, and gives any maximum of the density on a bond between two like atoms of a non-metal or metalloid to those atoms.", "Electrons between the atoms, as in an electride, count as an atom's unless the density has a maximum there.", "The values leave out spin–orbit coupling."], "caution": "The crystal's structure or ground state is in some doubt; see the notes after the results.", "values": {"mean_charges_e": {"Ti": 1.06, "Pt": -2.86, "Bi": -1.75}, "charges_of_unlike_sites_e": {"Ti1": 0.99, "Ti2": 1.13}, "mean_basin_volumes_Å3": {"Ti": 13.2, "Pt": 28.6, "Bi": 31.8}}, "structure": {"cell": {"a": 7.445, "c": 3.576}, "sites": [["Ti", "3f", 0.3897, 0, 0], ["Ti", "3g", 0.7551, 0, 0.5], ["Pt", "1a", 0, 0, 0], ["Bi", "2d", "1/3", "2/3", 0.5]], "relaxed_in": "r²SCAN", "starting_structure": "a calculated one from the Open Quantum Materials Database"}, "ground_state": {"method": "r²SCAN", "program": "our DFT code", "energy_above_hull_meV_per_atom": 73, "magnetic_order": "antiferromagnetic"}, "notes_on_the_results": {"notes": ["The remaining notes are on the crystal's structure and ground state.", "Only some starts reach its moments, and DFT often gives such a metal moments that the real one lacks, so this one's may not be real.", "In its magnetic order, a distortion strains the crystal by up to 0.6% and shifts atoms by up to 0.01 Å, which is averaged out in the structure that is given."]}, "run_times": {"this_property": ["Our DFT code, r²SCAN single point with Bader charges (18 atoms, 512 k-points, spin-polarised): 2.1 min on 16 vCPUs (AMD EPYC)."]}}